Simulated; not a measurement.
{"formula": "La3YRu2", "space_group": "C2/m", "property": "relaxed structure and formation energy", "method": {"name": "r²SCAN", "program": "dft", "known_error": "On alloys and other crystals with few anions or none in our tests, it missed measured formation enthalpies by 0.05 eV per atom and volumes by 1.5% on average. Its competing phases and elements may have used any of our builds. Put on one zero, their energies agreed within 0.13 meV per atom in nine of ten, but about one magnetic run in fifty ended in another state."}, "notes": ["DFT took every step of the relaxation. No distortion of lower symmetry was looked for, except any that an order of spins or orbitals brings, so the crystal may be unstable against one.", "The hull is built from a list of measured and predicted phases of these elements, in the same method. Most of those were relaxed by a learned potential and then loosely by DFT, which in a few left the potential's cell as it was.", "In our tests the cohesive energies of 22 transition metals missed by 0.4 eV per atom on average, and a compound carries its elements' errors in proportion.", "The states at the Fermi level are averaged over about 0.1 eV.", "A label such as La1 counts that element's sites, in the structure's order.", "The formation energy is relative to double hcp La, hcp Y (ferromagnetic in r²SCAN, unlike the real metal; the moments lower that metal by about 40 meV per Y atom) and hcp Ru.", "Our list of phases has no other structure of this formula, so none was compared."], "structure": {"cell": {"a": 18.365, "b": 4.371, "c": 8.942, "beta": 105.7}, "sites": [["La", "4i", 0.0609, 0, 0.2024], ["La", "4i", 0.1893, 0, 0.5771], ["La", "4i", 0.3211, 0, 0.9598], ["Y", "4i", 0.4401, 0, 0.3254], ["Ru", "4i", 0.1279, 0, 0.8844], ["Ru", "4i", 0.3826, 0, 0.6171]], "relaxed_in": "r²SCAN", "before_relaxation": {"source": "a calculated one from the Alexandria database", "space_group": "C2/m", "cell": {"a": 16.862, "b": 4.83, "c": 8.48, "beta": 100.17}, "sites": [["La", "4i", 0.0598, 0, 0.1935], ["La", "4i", 0.1873, 0, 0.5693], ["La", "4i", 0.3166, 0, 0.9471], ["Y", "4i", 0.4396, 0, 0.3203], ["Ru", "4i", 0.126, 0, 0.8736], ["Ru", "4i", 0.3783, 0, 0.6266]]}}, "values": {"formation_energy_eV_per_atom": -0.238, "energy_above_hull_meV_per_atom": 83, "cohesive_energy_eV_per_atom": 4.99, "band_gap_eV": 0.0, "states_at_fermi_level_per_eV_per_atom": 0.64, "unenhanced_sommerfeld_coefficient_mJ_per_K2_per_mol_of_atoms": 1.5, "density_g_per_cm3": 6.8, "volume_Å3_per_atom": 28.79, "magnetic_order": "none", "dimensions_of_bonding": 3, "is_polar": false, "nearest_neighbours_Å": {"La–Ru": 2.62, "Y–Ru": 2.93}, "neighbours": {"La1": "4 Ru (2 at 2.75, 1 at 3.34 and 1 at 3.39 Å, the nearest two 105° apart), 2 Y at 3.50 Å and 4 La (1 at 3.54, 2 at 3.64 and 1 at 3.70 Å)", "La2": "4 Ru (2 at 2.88, 1 at 3.24 and 1 at 3.47 Å, the nearest two 99° apart), 2 Y at 3.51 Å and 4 La (1 at 3.54, 1 at 3.62 and 2 at 3.65 Å)", "La3": "4 Ru (2 at 2.62, 1 at 3.43 and 1 at 3.54 Å, the nearest two 113° apart), 1 Y at 3.40 Å and 5 La (3 at 3.62 and 2 at 3.64 Å)", "Y": "4 Ru (2 at 2.93, 1 at 3.07 and 1 at 3.16 Å), 1 Y at 3.30 Å and 5 La (1 at 3.40, 2 at 3.50 and 2 at 3.51 Å)", "Ru1": "6 La (2 at 2.62 and 4 at 3.24 to 3.43 Å) and 2 Y at 2.93 Å", "Ru2": "6 La (4 at 2.75 to 2.88 and 2 at 3.47 to 3.54 Å) and 2 Y at 3.07 and 3.16 Å"}, "lowest_mixture_of_other_formulas": [{"formula": "La2Ru", "space_group": "Pnma", "share_of_atoms": 0.75, "formation_energy_eV_per_atom": -0.319, "structure_is_from": "OQMD"}, {"formula": "Y7Ru3", "space_group": "Pnma", "share_of_atoms": 0.167, "formation_energy_eV_per_atom": -0.326, "structure_is_by_analogy": true}, {"formula": "Y3Ru2", "space_group": "I4/mmm", "share_of_atoms": 0.083, "formation_energy_eV_per_atom": -0.331, "structure_is_by_analogy": true}], "energy_above_that_mixture_meV_per_atom": 83}, "notes_on_the_results": {"notes": ["No lower state came from starting with parallel spins."]}, "run_times": {"relaxation_and_ground_state": ["The learned potential PET-MAD, first guess at the structure, which DFT may not use (12 atoms): 13 s on 4 vCPUs (Intel Xeon).", "r²SCAN single point, 3 runs (12 atoms): from 20 s (96 k-points, light settings) to 26 s (30 k-points, spin-polarised) on 4 vCPUs, summing to 70 s.", "r²SCAN single point, 14 runs (12 atoms): from 9 s (96 k-points, spin-polarised, light settings) to 26 s (135 k-points, spin-polarised, light settings) on 16 vCPUs, summing to 4.0 min.", "r²SCAN relaxation, 5 runs (12 atoms): from 10 s (60 k-points, 2 steps) to 31 s (135 k-points, 10 steps) on 16 vCPUs, summing to 97 s.", "r²SCAN single point with band energies (12 atoms, 135 k-points, bands at 204 k-points): 26 s on 16 vCPUs (AMD EPYC).", "Together these used 1.7 vCPU-hours."]}}